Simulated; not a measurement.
{"material": "amorphous Ga₀.₈B₀.₂O₀.₉₁N₀.₃₉ on GaN", "family": "amorphous insulators on GaN and silicon carbide", "design": {"channel": "GaN", "host": "Ga", "guest": "B", "share": 0.2, "nitrogen": 0.3}, "what": "one cell of amorphous Ga₀.₈B₀.₂O₀.₉₁N₀.₃₉", "formula": "Ga45B11N22O51", "method": "Quenched from the melt with the learned potential PET-MAD, which also gave the vibrations, and relaxed with its cell in r²SCAN (our DFT code). The gap with vibrations is from one snapshot, so its difference from the gap at rest is noisy. A gap is at Γ. It passes over one filled level for every 20 anions, and up to as many empty ones that are spread over fewer than ten atoms. The optical permittivity is from r²SCAN in VASP.", "check_against_measurements": {"summary": "Barriers for holes were compared with 18 photoemission values from three groups, mostly of simple oxides on GaN. A change of insulator within one group's values was 0.63 eV off, against 1.03 eV for predicting no change, but among the metal oxides alone it was hardly better than predicting no change. Barriers for electrons failed the same check (1.6 eV off, no better than no change), and oxynitrides, the interface's own dipole and the other properties are unchecked.", "properties": {"barrier for holes": {"bar": "missed, with an error in a change of 0.63 eV, where 0.5 was allowed and predicting no change gives 1.03", "least_change_taken_as_resolved": "0.65 eV"}}, "failed": {"barrier for electrons": "an error in a change of 1.63 eV, against a bar of 0.50 and 1.60 for predicting no change"}}, "known_limit": "Against 12 measured cases on GaN and SiC, ten of this method's conduction edges were within about 0.8 eV, as often high as low. MgO's was about 3 eV too low, and that of an oxide of Al and Ti 1.5 eV too high. So a change in the barrier for electrons between insulators was no better than predicting none.", "caveats": ["By our own rule, a cell is partly crystallised if its cations' strongest Bragg peak is over half a perfect crystal's. Glassy ones have 0.15 to 0.4 of it, and some lie between.", "The hybrid's gaps of these glasses can miss those of real films by about 2 eV either way. Silica's is 9.9 eV against a measured 8.9 (Afanas'ev and Stesmans, 2000), and MgO's barriers on GaN are 2.3 eV for holes and 0.1 for electrons, against a measured 1.2 and 2.8 (Supardan and colleagues, 2019)."], "quench_ps": 14.7, "partly_crystallised": false, "density_g_cm3": 4.714, "optical_permittivity_zz": 3.8, "gap_ev": {"r2scan": 2.449, "hse06": 3.41, "dielectric_dependent_pbe0": 4.259, "dielectric_dependent_pbe0_with_vibrations": 4.047}, "cations": {"B": {"anions_around": 3.091, "median_bond_angstrom": 1.4}, "Ga": {"anions_around": 4.356, "median_bond_angstrom": 1.921}}, "largest_force_left_ev_angstrom": 0.038, "structure_from_learned_potential": {"lattice_angstrom": [[11.576, 0.0, 0.0], [0.0, 11.576, 0.0], [0.0, 0.0, 11.576]], "sites_fractional": [["O", 0.5458, 0.7594, 0.4308], ["O", 0.9951, 0.3, 0.1244], ["B", 0.4558, 0.8221, 0.3795], ["N", 0.6276, 0.1952, 0.9473], ["O", 0.784, 0.5611, 0.8026], ["Ga", 0.9841, 0.0947, 0.8585], ["O", 0.1959, 0.3911, 0.0655], ["O", 0.9437, 0.2707, 0.5502], ["O", 0.7117, 0.5968, 0.4009], ["Ga", 0.3318, 0.0443, 0.3884], ["O", 0.1723, 0.4059, 0.8681], ["Ga", 0.0696, 0.796, 0.8329], ["O", 0.7689, 0.5316, 0.172], ["Ga", 0.6742, 0.7224, 0.3175], ["O", 0.8003, 0.7498, 0.6045], ["B", 0.9886, 0.2042, 0.6318], ["O", 0.2956, 0.2215, 0.6598], ["Ga", 0.7439, 0.6059, 0.6529], ["Ga", 0.4688, 0.169, 0.9094], ["O", 0.7589, 0.9897, 0.0885], ["Ga", 0.4424, 0.6238, 0.2065], ["B", 0.4335, 0.6, 0.8172], ["B", 0.1878, 0.4626, 0.967], ["B", 0.8562, 0.467, 0.8305], ["O", 0.0046, 0.6878, 0.9184], ["N", 0.0553, 0.5713, 0.2015], ["Ga", 0.5423, 0.2355, 0.349], ["N", 0.8544, 0.1699, 0.9203], ["N", 0.2632, 0.2079, 0.1666], ["Ga", 0.364, 0.3362, 0.1196], ["Ga", 0.2284, 0.0186, 0.8934], ["N", 0.6512, 0.3545, 0.409], ["O", 0.6105, 0.4024, 0.8061], ["N", 0.3379, 0.676, 0.8252], ["O", 0.5062, 0.2901, 0.1979], ["N", 0.4963, 0.9935, 0.1257], ["O", 0.9458, 0.4275, 0.7742], ["O", 0.6259, 0.0954, 0.3266], ["Ga", 0.0955, 0.4113, 0.7337], ["Ga", 0.0515, 0.9608, 0.666], ["Ga", 0.1369, 0.2344, 0.0577], ["Ga", 0.6565, 0.5251, 0.9078], ["O", 0.3541, 0.4928, 0.1752], ["Ga", 0.6336, 0.9884, 0.2045], ["Ga", 0.7284, 0.0603, 0.946], ["Ga", 0.2032, 0.5009, 0.2233], ["Ga", 0.5425, 0.9345, 0.7737], ["N", 0.4241, 0.4924, 0.7581], ["O", 0.7451, 0.2933, 0.1498], ["O", 0.962, 0.7843, 0.1497], ["N", 0.5387, 0.8941, 0.9316], ["O", 0.4244, 0.8681, 0.6761], ["N", 0.8811, 0.418, 0.3615], ["Ga", 0.2928, 0.7824, 0.712], ["Ga", 0.5993, 0.3095, 0.0674], ["Ga", 0.8034, 0.3392, 0.5118], ["O", 0.1881, 0.0558, 0.7187], ["O", 0.626, 0.8187, 0.6767], ["O", 0.352, 0.676, 0.5854], ["O", 0.5429, 0.6327, 0.8575], ["Ga", 0.9962, 0.41, 0.2504], ["N", 0.9517, 0.0966, 0.6814], ["Ga", 0.7916, 0.0659, 0.6669], ["N", 0.4456, 0.9367, 0.4197], ["Ga", 0.559, 0.7428, 0.9805], ["Ga", 0.5808, 0.1876, 0.6663], ["Ga", 0.0587, 0.6691, 0.0629], ["N", 0.1172, 0.1238, 0.9446], ["Ga", 0.1364, 0.4808, 0.4647], ["Ga", 0.8411, 0.894, 0.4193], ["N", 0.1323, 0.811, 0.3592], ["B", 0.4737, 0.9673, 0.0068], ["O", 0.4941, 0.0956, 0.7637], ["O", 0.2001, 0.7604, 0.1064], ["N", 0.7366, 0.2257, 0.669], ["O", 0.4323, 0.3103, 0.9791], ["N", 0.1324, 0.8052, 0.6689], ["N", 0.3715, 0.2104, 0.3941], ["O", 0.1702, 0.0913, 0.4104], ["Ga", 0.862, 0.2776, 0.0422], ["O", 0.8215, 0.4947, 0.5711], ["Ga", 0.5018, 0.7372, 0.5946], ["Ga", 0.7465, 0.4075, 0.2704], ["Ga", 0.8546, 0.8938, 0.1786], ["Ga", 0.734, 0.2675, 0.8318], ["O", 0.3922, 0.7634, 0.2942], ["N", 0.1657, 0.4883, 0.6189], ["O", 0.1938, 0.5773, 0.992], ["O", 0.5348, 0.1433, 0.5249], ["B", 0.5103, 0.4091, 0.7416], ["Ga", 0.5899, 0.0069, 0.4623], ["O", 0.0347, 0.6106, 0.4591], ["B", 0.3669, 0.5165, 0.4172], ["O", 0.2142, 0.8581, 0.8866], ["O", 0.4981, 0.3251, 0.6558], ["B", 0.1969, 0.1708, 0.6865], ["O", 0.9944, 0.9102, 0.5145], ["O", 0.468, 0.5461, 0.3654], ["O", 0.9875, 0.9319, 0.8188], ["B", 0.6726, 0.5746, 0.1153], ["Ga", 0.3851, 0.2744, 0.544], ["O", 0.0964, 0.2436, 0.6816], ["Ga", 0.2487, 0.8223, 0.2429], ["O", 0.2634, 0.5606, 0.3818], ["N", 0.1397, 0.378, 0.3313], ["Ga", 0.3147, 0.5291, 0.648], ["O", 0.3762, 0.4397, 0.5091], ["O", 0.5909, 0.591, 0.6], ["Ga", 0.5951, 0.5035, 0.4597], ["O", 0.6915, 0.6551, 0.0174], ["Ga", 0.0731, 0.9678, 0.3747], ["Ga", 0.3517, 0.0724, 0.1356], ["Ga", 0.0145, 0.7104, 0.2888], ["O", 0.5985, 0.6415, 0.1995], ["Ga", 0.2896, 0.7158, 0.9739], ["N", 0.735, 0.9486, 0.5428], ["O", 0.6021, 0.4756, 0.0544], ["Ga", 0.2208, 0.2378, 0.3251], ["B", 0.7232, 0.8379, 0.6114], ["O", 0.8041, 0.4027, 0.9221], ["O", 0.8814, 0.7346, 0.3779], ["O", 0.7128, 0.9987, 0.7942], ["Ga", 0.0899, 0.7576, 0.5171], ["O", 0.9289, 0.9793, 0.3047], ["N", 0.3729, 0.0445, 0.9681], ["N", 0.7229, 0.8712, 0.2844], ["O", 0.2713, 0.9797, 0.242], ["O", 0.4257, 0.7038, 0.0642], ["Ga", 0.8716, 0.571, 0.4327]]}, "structure_after_r2scan": {"lattice_angstrom": [[11.855, -0.02, -0.11], [-0.02, 11.24, -0.13], [-0.11, -0.13, 11.582]], "sites_fractional": [["O", 0.5462, 0.7543, 0.4278], ["O", 0.9941, 0.2925, 0.127], ["B", 0.4559, 0.8174, 0.38], ["N", 0.6263, 0.1941, 0.9459], ["O", 0.7837, 0.5647, 0.8057], ["Ga", 0.9798, 0.0902, 0.8623], ["O", 0.1857, 0.396, 0.0644], ["O", 0.9362, 0.266, 0.5475], ["O", 0.7139, 0.5982, 0.408], ["Ga", 0.3351, 0.0419, 0.3869], ["O", 0.1715, 0.3959, 0.8645], ["Ga", 0.072, 0.7892, 0.8306], ["O", 0.762, 0.5358, 0.1794], ["Ga", 0.6747, 0.718, 0.3163], ["O", 0.8004, 0.7515, 0.6105], ["B", 0.9863, 0.2045, 0.6306], ["O", 0.2922, 0.2257, 0.6542], ["Ga", 0.7429, 0.6058, 0.6547], ["Ga", 0.4685, 0.173, 0.9051], ["O", 0.758, 0.9895, 0.0905], ["Ga", 0.4383, 0.6255, 0.2038], ["B", 0.436, 0.6046, 0.8187], ["B", 0.1841, 0.4609, 0.9625], ["B", 0.8571, 0.47, 0.834], ["O", 0.0008, 0.6867, 0.9183], ["N", 0.0562, 0.5694, 0.1977], ["Ga", 0.5432, 0.2354, 0.3498], ["N", 0.8491, 0.1607, 0.9231], ["N", 0.2655, 0.2095, 0.1628], ["Ga", 0.3695, 0.3346, 0.1213], ["Ga", 0.2274, 0.0204, 0.8941], ["N", 0.6558, 0.3519, 0.4106], ["O", 0.6098, 0.4045, 0.8052], ["N", 0.3438, 0.6835, 0.8277], ["O", 0.5095, 0.2919, 0.1983], ["N", 0.4989, 0.9985, 0.123], ["O", 0.947, 0.4323, 0.7798], ["O", 0.6264, 0.0937, 0.3265], ["Ga", 0.092, 0.4186, 0.7328], ["Ga", 0.0527, 0.9613, 0.669], ["Ga", 0.1358, 0.2355, 0.0589], ["Ga", 0.6585, 0.5299, 0.908], ["O", 0.3489, 0.4945, 0.1718], ["Ga", 0.6353, 0.9867, 0.2014], ["Ga", 0.7198, 0.0506, 0.9448], ["Ga", 0.2007, 0.4987, 0.2217], ["Ga", 0.5455, 0.9366, 0.7693], ["N", 0.4246, 0.4935, 0.759], ["O", 0.7461, 0.2894, 0.151], ["O", 0.9649, 0.7874, 0.1508], ["N", 0.5536, 0.9061, 0.9303], ["O", 0.4258, 0.8687, 0.6777], ["N", 0.8849, 0.4179, 0.3592], ["Ga", 0.2962, 0.781, 0.7082], ["Ga", 0.6026, 0.3075, 0.0699], ["Ga", 0.7936, 0.3322, 0.5271], ["O", 0.1863, 0.0592, 0.7186], ["O", 0.6242, 0.8229, 0.6659], ["O", 0.3553, 0.6726, 0.5847], ["O", 0.5447, 0.6386, 0.8579], ["Ga", 0.9968, 0.4086, 0.2517], ["N", 0.9504, 0.0995, 0.6872], ["Ga", 0.7944, 0.0671, 0.6655], ["N", 0.4474, 0.9347, 0.422], ["Ga", 0.5571, 0.7496, 0.9831], ["Ga", 0.5843, 0.1908, 0.665], ["Ga", 0.0609, 0.67, 0.0616], ["N", 0.113, 0.1196, 0.9469], ["Ga", 0.1409, 0.4821, 0.4653], ["Ga", 0.8412, 0.8949, 0.418], ["N", 0.1311, 0.8123, 0.3609], ["B", 0.4783, 0.9728, 0.0036], ["O", 0.4958, 0.1009, 0.7591], ["O", 0.2015, 0.756, 0.1103], ["N", 0.7369, 0.2303, 0.6699], ["O", 0.4305, 0.313, 0.9794], ["N", 0.1378, 0.804, 0.6703], ["N", 0.3749, 0.2094, 0.39], ["O", 0.1755, 0.0913, 0.4075], ["Ga", 0.8609, 0.2685, 0.048], ["O", 0.8226, 0.4934, 0.5745], ["Ga", 0.5018, 0.7352, 0.5917], ["Ga", 0.7503, 0.4053, 0.2749], ["Ga", 0.8535, 0.8926, 0.1794], ["Ga", 0.7351, 0.2654, 0.8369], ["O", 0.3878, 0.7585, 0.2967], ["N", 0.1624, 0.4999, 0.6225], ["O", 0.1907, 0.5805, 0.9789], ["O", 0.5375, 0.144, 0.5232], ["B", 0.512, 0.4127, 0.7397], ["Ga", 0.5921, 0.0044, 0.4596], ["O", 0.035, 0.6094, 0.4579], ["B", 0.3633, 0.5147, 0.4191], ["O", 0.2074, 0.8567, 0.896], ["O", 0.5008, 0.3284, 0.6503], ["B", 0.1953, 0.1749, 0.6808], ["O", 0.997, 0.9117, 0.517], ["O", 0.4643, 0.5362, 0.3698], ["O", 0.9872, 0.9253, 0.8139], ["B", 0.6671, 0.5739, 0.1186], ["Ga", 0.3872, 0.2703, 0.5432], ["O", 0.096, 0.2471, 0.6697], ["Ga", 0.2451, 0.8191, 0.2492], ["O", 0.2637, 0.5632, 0.3808], ["N", 0.1404, 0.3767, 0.3298], ["Ga", 0.3131, 0.5246, 0.651], ["O", 0.3611, 0.4355, 0.5098], ["O", 0.5923, 0.5874, 0.6019], ["Ga", 0.5962, 0.5038, 0.4572], ["O", 0.6865, 0.6614, 0.0257], ["Ga", 0.0698, 0.9708, 0.3793], ["Ga", 0.3535, 0.0702, 0.1328], ["Ga", 0.0135, 0.7082, 0.2888], ["O", 0.5907, 0.6348, 0.2037], ["Ga", 0.2887, 0.7197, 0.9742], ["N", 0.7374, 0.9496, 0.5387], ["O", 0.6049, 0.4745, 0.0512], ["Ga", 0.2253, 0.2369, 0.3223], ["B", 0.7233, 0.8399, 0.6085], ["O", 0.806, 0.4029, 0.9225], ["O", 0.884, 0.7335, 0.3783], ["O", 0.7108, 0.0015, 0.7862], ["Ga", 0.0931, 0.7571, 0.5176], ["O", 0.9279, 0.9823, 0.3087], ["N", 0.3745, 0.0441, 0.9637], ["N", 0.725, 0.868, 0.2813], ["O", 0.2798, 0.9777, 0.2398], ["O", 0.4262, 0.7114, 0.0636], ["Ga", 0.8729, 0.569, 0.4362]]}, "run_times": ["r²SCAN and HSE06 on the channel's crystal in our DFT code (4 atoms): 11 s on 16 vCPUs (Intel Xeon).", "melt, quench and vibrations of the glass with PET-MAD, 6 runs (129 atoms): 1,015 to 3,380 s each on 4 vCPUs (AMD EPYC, Intel Xeon).", "r²SCAN relaxation of the glass in our DFT code, 6 runs (129 atoms): 356 to 575 s each on 16 vCPUs (Intel Xeon).", "levels of the glass in our DFT code, once with HSE06 and twice with dielectric-dependent PBE0, 6 runs (129 atoms): 550 to 1,030 s each on 16 vCPUs (Intel Xeon).", "melt and quench of the insulator on the channel with PET-MAD, 10 runs (314 atoms): 778 to 2,896 s each on 16 vCPUs (AMD EPYC, Intel Xeon).", "r²SCAN relaxation of the stack in our DFT code, 10 runs (404 atoms): 396 to 1,041 s each on 16 vCPUs (Intel Xeon)."]}